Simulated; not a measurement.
{"series": "Ni(CH2CHCH2)(Cp)* → Ni(CH2CHCH)(Cp)* + H* (Cp is cyclopentadienyl, C5H5) on δ-Ni₂Si(100)", "what_changes": "the layer that covers the face", "about": "These values are gathered from the members' own records, and the series may have further members that aren't given here. A pair of members is compared in the methods that have both. The methods disagree on it if two put it in opposite orders, each by more than any stated margin, and it's otherwise too close to tell if one is within that margin. Signs are counted likewise. A percentage is null where the mean size is within the margin. Agreement between methods doesn't show that they're right.", "quantities": [{"quantity": "the top above the free molecule, in eV", "methods_and_checks": ["Plane-wave PAW DFT. rev-vdW-DF2 made the structures and vibrations, from starts that learned potentials proposed, and r²SCAN+rVV10, optB88-vdW and RPBE are single points on those structures. optB88-vdW is close kin to rev-vdW-DF2, so their agreement shows little. RPBE has no dispersion, so it binds large fragments too weakly, to the slab and to each other. A star marks what is adsorbed. Energies are electronic, with no zero-point energy unless they say so. PET-MAD ran with D3 dispersion. A covered cell keeps its whole layer, and no barrier to getting through that is counted. Against 15 barriers of small molecules on Ru, Rh, Ir and NiAl, derived from measurements (three are those of functionals that match molecular beams, one of them RPBE), the mean absolute error was 0.41 eV (46% of the mean size) in rev-vdW-DF2, 0.50 (55%) in r²SCAN+rVV10, 0.35 (39%) in optB88-vdW and 0.16 (18%) in RPBE. On average rev-vdW-DF2 put the 7 from the gas 0.56 eV (77%) too low, the 5 splittings on the surface 0.29 eV (31%) too low and the 3 recombinations 0.28 eV (22%) too high. In rev-vdW-DF2, 29 differences between them of over 0.2 eV (0.87 on average) were 58% off, and 86% had the right sign. So rev-vdW-DF2 missed our pass mark (0.2 eV and 25%, with differences under 50% off and 85% right in sign). RPBE met it. Trends between faces are barely tested. No measured case had a halogen, a precursor or a large ligand, or was on Mo or a silicide. That check is of clean faces. Among spectators only two values were checked, water's binding among O on Ru and CO's barrier to burning among O on Rh (with 0.44 of a layer, against the measured 0.5), and the mean absolute error was 0.18 eV (20% of the mean size) in rev-vdW-DF2, 0.33 (37%) in r²SCAN+rVV10, 0.18 (21%) in optB88-vdW and 0.27 (30%) in RPBE. These are too few for a pass."], "members": [{"member": "none", "rev-vdW-DF2": -2.8, "r²SCAN+rVV10": -3.12, "optB88-vdW": -2.57, "RPBE": -0.76}, {"member": "CH2CHCH2*, 2 in the cell, or 1.9 a nm²", "note": "Its own record lists doubts. ", "rev-vdW-DF2": -1.29, "r²SCAN+rVV10": -1.54, "optB88-vdW": -1.2, "RPBE": 1.19}, {"member": "N(CH3)2*, 3 in the cell, or 2.9 a nm²", "note": "Its own record lists doubts. ", "rev-vdW-DF2": -0.64, "r²SCAN+rVV10": -0.87, "optB88-vdW": -0.49, "RPBE": 2.23}, {"member": "Cl*, 4 in the cell, or 3.8 a nm²", "note": "Its own record lists doubts. ", "rev-vdW-DF2": -1.81, "r²SCAN+rVV10": -2.11, "optB88-vdW": -1.8, "RPBE": 0.5}, {"member": "I*, 5 in the cell, or 4.8 a nm²", "note": "Its own record lists doubts. ", "rev-vdW-DF2": 0.44, "r²SCAN+rVV10": 0.25, "optB88-vdW": 0.41, "RPBE": 2.61}, {"member": "CH3*, 6 in the cell, or 5.7 a nm²", "note": "Its own record lists doubts. ", "rev-vdW-DF2": 0.38, "r²SCAN+rVV10": 0.22, "optB88-vdW": 0.11, "RPBE": 2.39}, {"member": "H*, 8 in the cell, or 7.6 a nm²", "note": "Its own record lists doubts. ", "rev-vdW-DF2": -0.91, "r²SCAN+rVV10": -1.25, "optB88-vdW": -0.71, "RPBE": 1.37}, {"member": "Si*, 14 in the cell, or 13.4 a nm²", "note": "Its own record lists doubts.", "rev-vdW-DF2": -0.67, "r²SCAN+rVV10": -1.08, "optB88-vdW": -0.63, "RPBE": 0.62}, {"member": "Ni*, 24 in the cell, or 22.9 a nm²", "note": "Its own record lists doubts.", "rev-vdW-DF2": -3.56, "r²SCAN+rVV10": -3.65, "optB88-vdW": -3.31, "RPBE": -1.09}], "agreement": {"margin": 0.05, "all methods but RPBE": {"on_each_member's_sign": {"agree": 9, "disagree": 0}, "on_each_pair's_order": {"agree": 34, "disagree": 0, "too_close_to_tell": 2}}, "all methods": {"on_each_member's_sign": {"agree": 4, "disagree": 5}, "on_each_pair's_order": {"agree": 32, "disagree": 2, "too_close_to_tell": 2}}, "r²SCAN+rVV10 against rev-vdW-DF2": {"on_each_member's_sign": {"agree": 9, "disagree": 0}, "on_each_pair's_order": {"agree": 34, "disagree": 0, "too_close_to_tell": 2}, "mean_difference": -0.254, "mean_absolute_difference_as_percent_of_the_mean_size": 18.3, "mean_absolute_difference_in_changes_between_members_as_percent_of_their_mean_size": 7.5}, "optB88-vdW against rev-vdW-DF2": {"on_each_member's_sign": {"agree": 9, "disagree": 0}, "on_each_pair's_order": {"agree": 35, "disagree": 0, "too_close_to_tell": 1}, "mean_difference": 0.0744, "mean_absolute_difference_as_percent_of_the_mean_size": 10.2, "mean_absolute_difference_in_changes_between_members_as_percent_of_their_mean_size": 11.8}, "RPBE against rev-vdW-DF2": {"on_each_member's_sign": {"agree": 4, "disagree": 5}, "on_each_pair's_order": {"agree": 33, "disagree": 2, "too_close_to_tell": 1}, "mean_difference": 2.21, "mean_absolute_difference_as_percent_of_the_mean_size": 159.4, "mean_absolute_difference_in_changes_between_members_as_percent_of_their_mean_size": 30.6}}}]}